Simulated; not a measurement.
{"formula": "Ge3N4", "space_group": "P31c", "property": "point defect", "of": {"defect": "P on N's site", "site": ["N", "6c", 0.0032, 0.6835, 0.0428]}, "method": {"name": "r²SCAN supercell at one k-point, searched from several starting structures in PBEsol, relaxed in VASP, given its energies by single points in our DFT code, corrected for its size, and set against HSE06's band edges", "program": "VASP 6.6.1 for the supercells' structures, with our DFT code for their energies, our DFT code for the band edges and the permittivity, and pydefect 0.10.1 for the correction", "known_error": "This sort of defect wasn't checked systematically, but donors' levels deeper than 0.1 eV were 0.4 eV from measured ones on average, and anion vacancies' 0.6 eV; formation energies were 0.5 eV off for Schottky and Frenkel pairs, nearly all in halides, and a like calculation of neutral oxygen vacancies was 0.8 eV off. All those tests but the oxygen vacancies' had VASP's energies for the supercells, and not our DFT code's. The cells weren't relaxed again in our DFT code, which would usually change the energies only slightly. A capture's relaxation and emission peak are more sensitive to that."}, "notes": ["An electron that might trap itself beside it wasn't sought. Only the nearest neighbours are listed, so longer bonds may be left out. HSE06 often makes so wide a gap too narrow, by a few tenths of an eV or, in the widest, by over 2 eV, so levels may lie further from one edge or both than is given, and one just inside the true gap may be missed. The edges' error also passes into the formation energies of charged states, and of those with a shallow or localised carrier.", "The remaining notes are on the crystal's structure and ground state.", "The gap in r²SCAN is typically 20 to 30% too narrow, by our tests."], "caution": "Some of these results are doubtful; see the notes after them.", "values": {"host_band_gap_eV": 3.8, "stable_charges": [2, 0], "further_charges_may_be_stable": true, "transition_levels": [{"charges": "+2/0", "above_valence_band_eV": null, "below_conduction_band_eV": null}], "formation_energy_with_fermi_level_at_valence_band_top_eV": {"+2": null, "+1": 2.16, "0": 2.78, "-2": 11.23}, "formation_energy_with_fermi_level_in_mid_gap_eV": 2.78, "growth_for_these_energies": {"chemical_potentials_from_elements_at_0_K_eV": {"P": -0.65, "N": -0.29}, "in_equilibrium_with": ["elemental Ge", "solid P₃N₅ from the Materials Project"]}}, "structure": {"cell": {"a": 8.215, "c": 5.94}, "sites": [["Ge", "6c", 0.0823, 0.5115, 0], ["Ge", "6c", 0.0859, 0.8326, 0.2963], ["N", "2a", 0, 0, 0.2972], ["N", "2b", "1/3", "2/3", 0.9391], ["N", "6c", 0.0032, 0.6835, 0.0428], ["N", "6c", 0.0447, 0.3884, 0.2722]], "relaxed_in": "r²SCAN", "starting_structure": "a calculated one from the Materials Project"}, "ground_state": {"method": "r²SCAN", "program": "our DFT code", "energy_above_hull_meV_per_atom": 0, "magnetic_order": "none"}, "notes_on_the_results": {"notes": ["Charges from +2 to −2 were calculated, in a supercell of 84 atoms whose images lie 10.1 Å apart. There, at one mean-value k-point, away from Γ, VASP relaxed 19 defect structures with PBEsol, and then, with r²SCAN, the best at each charge that the defect held. A relaxation stops, often at its first step in the second functional, once it is predicted to gain under 4 meV more in the first or 8 meV in the second, and that gain is counted. One that runs out of steps may have up to 50 meV left. The size correction (after Kumagai and Oba) uses a static permittivity of 9.1 to 9.2 by axis. Of three sites it is on the one that is lowest at a charge of 0, by 0.48 and 1.04 eV in PBEsol. Its other charges were started only there, and on another site its levels may differ. Of the four sites that N has, only three were calculated.", "Aligned by the mean electrostatic potential, HSE06's valence-band top lies 0.63 eV below r²SCAN's, and its conduction-band bottom 0.32 eV above r²SCAN's, whose gap is 2.84 eV with the supercell's settings. Unless it is said below, a deep level stays put while those edges move, so its depth changes by that edge's shift.", "The formation energies and levels are from single points in our DFT code with r²SCAN, at the same k-point, on the structures that VASP relaxed: the perfect cell's and the defect's at charges of +2, +1, 0 and −2, and also as the trapped hole distorts it. The elements' energies are our DFT code's too, as the chemical potentials are. The structures, the spins, the orbitals that decide which states count and the relaxation that follows a capture are VASP's. So are r²SCAN's own gap and band edges above.", "A charge between +2 and 0 may be stable too. No negative state was found to be stable in the gap (though the crossing (0/−2) lies only 0.43 eV inside the conduction band).", "At a charge of 0, it has 3 Ge at 2.18 to 2.24 Å, where N had 3 Ge at 1.84 Å, and lies 0.8 Å off the site. At a charge of +2, it has 1 N at 1.88 Å and 2 Ge at 2.25 to 2.29 Å, where N had 3 Ge at 1.84 Å (of which 1 Ge is now 3.05 Å away), and lies 1.1 Å off the site.", "By these energies the crystal can't form from N₂ at 1000 K and 1 bar (−1.03 eV for N), so the growth that needs the least of that gas is taken, whether or not it is the best.", "With two or more holes, this defect may have a lower structure than the search found, since the atoms around it can then bond or move in more ways than were tried. So the values that this is likeliest to change aren't given, and the others are for the structures that were found."]}, "run_times": {"this_property": ["Our DFT code, r²SCAN single point, 7 runs: from 20 s (28 atoms, 36 k-points) to 2.2 min (84 atoms, 1 k-point, spin-polarised, charged cell) on 4 vCPUs, summing to 8.1 min.", "Our DFT code, HSE06 single point with band energies (28 atoms, 36 k-points, bands at 1 k-point): 1.8 min on 16 vCPUs (AMD EPYC).", "Our DFT code, r²SCAN single point with band energies, 2 runs (28 atoms, 80 k-points): 23 s (bands at 4 k-points) and 66 s (bands at 13 k-points) on 4 vCPUs.", "Our DFT code, r²SCAN DFPT Γ-point phonons, permittivity and Born charges with their ground state (28 atoms, 80 k-points, further k-points of its own for the field's response): 2.8 min on 16 vCPUs (AMD EPYC).", "pydefect, finite-size charge corrections, 22 runs: 2 to 5 s each on 4 vCPUs, summing to 62 s.", "Its runs, timed or not, include those on the perfect crystal, and any on an element, but not those behind its hull of competing phases."]}}